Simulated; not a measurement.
{"formula": "Rb3GaPb4", "space_group": "Pmmn", "property": "electric field gradients and quadrupole couplings", "method": {"name": "r²SCAN", "program": "dft", "known_error": "In our tests on 74 crystals, 83 quadrupole couplings of various elements lay typically 10% from the measured ones, and within 25% four times in five, though small ones can be far off."}, "notes": ["The gradients are for atoms at rest. Vzz is the tensor's principal value of largest size. A coupling is the size of eQVzz/h, for the isotope's tabulated quadrupole moment Q (Stone, IAEA, INDC(NDS)-0833, 2021). A site's number counts its element's sites in the structure's order.", "Spin–orbit coupling is left out, which can move the gradients at and beside Pb. In our tests it moved some heavy elements' by next to nothing, and Bi's in Bi₂Se₃ by over half.", "We haven't compared a gradient at Pb1 and Pb2 with measurement, so the known error doesn't cover it."], "caution": "Some of these results are doubtful; see the notes after them.", "values": {"sites": {"Rb1": {"Vzz_1e21_V_per_m2": 5.66, "asymmetry": 0.43, "isotope": "87Rb", "quadrupole_coupling_size_MHz": 18.3, "highest_NQR_line_MHz": 9.41}, "Rb2": {"Vzz_1e21_V_per_m2": -4.15, "asymmetry": 0.26, "isotope": "87Rb", "quadrupole_coupling_size_MHz": 13.4, "highest_NQR_line_MHz": 6.78}, "Ga": {"Vzz_1e21_V_per_m2": -3.11, "asymmetry": 0.05, "Vzz_axis": "along c", "isotope": "69Ga", "quadrupole_coupling_size_MHz": 12.9, "highest_NQR_line_MHz": 6.43}, "Pb1": {"Vzz_1e21_V_per_m2": 21.6, "asymmetry": 0.62}, "Pb2": {"Vzz_1e21_V_per_m2": 22.6, "asymmetry": 0.01}}}, "structure": {"origin_choice": 2, "cell": {"a": 7.298, "b": 13.817, "c": 6.502}, "sites": [["Rb", "2a", 0.25, 0.25, 0.0345], ["Rb", "4e", 0.25, 0.0046, 0.6705], ["Ga", "2b", 0.25, 0.75, 0.8071], ["Pb", "4e", 0.25, 0.6316, 0.1678], ["Pb", "4f", 0.0016, 0.25, 0.5255]], "relaxed_in": "r²SCAN", "starting_structure": "a calculated one from the Alexandria database"}, "ground_state": {"method": "r²SCAN", "program": "dft", "energy_above_hull_meV_per_atom": 55, "magnetic_order": "none"}, "notes_on_the_results": {"notes": ["At Ga, a coarser mesh of k-points changes the gradient by 15%.", "By Löwdin's projections, Ga's p orbital along the axis of Vzz holds 0.72 electrons, and the two across it 0.78 each on average. These counts move charge from anions to cations, so they compare only between sites with like neighbours, and to about 0.03 electron. In our tests an imbalance of under 0.2 electron followed the gradient poorly.", "At Rb1, Rb2, Pb1 and Pb2, a coarser mesh of k-points may change the gradient by up to a quarter, or by 0.04 × 10²¹ V/m² where it is small."]}, "run_times": {"this_property": ["r²SCAN single point with electric field gradients, 2 runs (16 atoms): 26 s (144 k-points) and 42 s (320 k-points) on 16 vCPUs (Intel Xeon).", "r²SCAN single point (16 atoms, 144 k-points): 31 s on 16 vCPUs (Intel Xeon).", "Together these used 26 vCPU-minutes."]}}